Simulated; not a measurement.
{"property": "XPS core-level shifts at a defect", "host": "bulk 2H-MoS₂", "formula": "MoS2", "space_group": "P6_3/mmc", "defect": "Cl on a site of S", "symbol": "Cl_S(+1)", "charge": 1, "series": ["Core-level shifts of the host's atoms around a guest on a site of S in bulk 2H-MoS₂"], "method": "Every value is calculated by DFT, and not measured, in the plane-wave PAW program VASP 6.6.1. The cell has 120 sites, on the measured lattice (Physical Review B 65, 0921051, 2002), with one mean-value k-point, a cutoff of 320 eV and the PAW files Cl_GW, Mo_sv and S_GW. The start is the lowest state of this charge in an earlier search of many sites, shapes and spins, in r²SCAN and HSE06. Its relaxation is in the meta-GGA r²SCAN, as a closed shell. That state's bonds, charges and core levels are used to choose at most three atoms, within 5.5 Å of the defect. On that structure, r²SCAN, the screened hybrid HSE06 and the GGA PBEsol give each one's binding energy as the difference of two total energies (ΔSCF), without and with a whole core hole. Its electron leaves the cell, the valence electrons relax, and the atoms and the other core electrons are held. The hole has no spin, and there is no spin–orbit coupling. Such an energy holds a constant of the PAW file, so only its shift is given, from a reference in the same supercell. Our own code aligns each cell with the perfect one by its far atoms' core levels, and takes out the potential of a charged defect's images, as Kumagai and Oba's point charges (Phys. Rev. B 89, 195205) in the crystal's calculated static permittivity. Bader charges are from critic2, with the smooth valence density summed in the whole density's basins, so they can differ from all-electron ones. The warm-ups start from neutral atoms' density, which in a charged cell draws a harmless warning from VASP's mixer (BRMIX).", "definitions": "A positive shift is to a higher binding energy. It's that between two peaks of one sample, with one Fermi level, in the limit of few defects. A defect that moves the Fermi level also moves all the peaks together, which isn't counted. A charged defect's own potential is counted, with no screening by free carriers or by a nearby defect of the other sign. The initial-state part is from the Kohn–Sham core level in the ground state, and the screening part is the rest, which is negative where the electrons screen the hole better than at the reference. The final state is the one that an SCF with a closed shell reached, and there are no satellites, widths or intensities. Few atoms lie beside a dilute defect, so a shift doesn't show that its peak could be seen. A small v is a vacancy.", "lab_check": "This method missed its lab check, whose mark was a mean miss of 25%. On 36 shifts of a host's atom with one or two known bonds changed, r²SCAN's mean miss was 0.63 eV, or 56% of the measured shifts' mean size (59% in HSE06 and 52% in PBEsol). Of the 34 that were measured at 0.3 eV or more, it gave 33 the right sign and 1 almost no shift, but it gave the smaller shift of Si–H in silicon the wrong sign. All are lines of O, C, Si, Ge or As, so no metal's line was checked, and none was measured at a lone defect in a bulk crystal. They are of the same bond at a surface, at an interface or in a film, where its strain, screening and charge differ. Our shift was too large in 13 of the 14 where our defect was charged (mostly O–H), and too small in 15 of the 22 where it was neutral. On 6 shifts between two forms of a guest, mostly in heavily doped or implanted samples, r²SCAN's mean miss was 2.55 eV (89%), with every sign right. Most of that miss is from two shifts in SiO₂ between forms of opposite charge, which it made about 2.5 times too large.", "known_error": "In our tests in r²SCAN, a cell about twice as large moved 35 shifts at 16 charged defects by a mean 0.02 eV (1.5% of their mean size) and at most 0.08, and 12 shifts at 6 neutral ones by a mean 0.04 eV (6%) and at most 0.15, at a deep defect in silicon. A cutoff of 600 eV with harder PAW files for the light elements moved 20 shifts by a mean 0.01 eV (0.7%). Like atoms' core levels in the perfect cells differ by up to 0.04 eV, and mostly by under 0.01, so a shift of under 0.1 eV means little. Searching 61 defects again, with three times the random moves, found a lower state at 7 of their 183 stable charges (4%).", "notes": ["Cl's own line isn't given, as this defect is the reference for Cl's other forms in this crystal.", "In our test on one pair of gas molecules, the frozen core of this PAW file for Mo made the Mo 3d shift 7% larger than all-electron ΔSCF's in PySCF.", "In our tests on a few gas molecules, the frozen core of this PAW file for S made S 2p shifts about 6% larger than all-electron ΔSCF's in PySCF."], "lines": [{"line": "Mo 3d", "atom": "Mo2", "which": "the Mo whose bonds the defect changes most, or one of several such, which is on or near a site of its own, 2.5 Å from the nearest part of the defect", "neighbours_in_r²SCAN": "5 S at 2.39 to 2.40 Å and 1 Cl at 2.47 Å", "Bader_charge_in_r²SCAN_e": 1.24, "against": "the line of Mo in the perfect crystal", "shift_eV": {"r²SCAN": 0.59, "HSE06": 0.62, "PBEsol": 0.58}, "agreement_between_methods": "The three methods agree on the sign. They span 0.04 eV, or 7% of their mean size.", "parts_in_r²SCAN_eV": {"initial_state": 0.63, "screening": -0.04}, "alignment_and_images_included_in_r²SCAN_eV": 0.25, "reference_sites_in_r²SCAN": [{"neighbours": "6 S at 2.40 Å", "Bader_charge_e": 1.24}]}, {"line": "S 2p", "atom": "S5", "which": "of the S at and around the defect, the one with the largest initial-state shift, which is on or near a site of its own, 3.1 Å from the nearest part of the defect", "neighbours_in_r²SCAN": "3 Mo at 2.40 Å", "Bader_charge_in_r²SCAN_e": -0.62, "against": "the line of S in the perfect crystal", "shift_eV": {"r²SCAN": 0.47, "HSE06": 0.48, "PBEsol": 0.45}, "agreement_between_methods": "The three methods agree on the sign. They span 0.03 eV, or 6% of their mean size.", "parts_in_r²SCAN_eV": {"initial_state": 0.47, "screening": 0.0}, "alignment_and_images_included_in_r²SCAN_eV": 0.25, "reference_sites_in_r²SCAN": [{"neighbours": "3 Mo at 2.40 Å", "Bader_charge_e": -0.62}]}], "structure_in_r²SCAN": {"shape": "One Cl lies on a 3-fold site of S, with 3 Mo at 2.47 Å and 1 S at 3.15 Å.", "largest_force_eV_per_Å": 0.02, "triplet_above_the_closed_shell_at_this_structure_and_k_point_eV": 1.12, "nearest_and_most_shifted_atoms": {"columns": "atom, x, y and z (Å from the defect's middle), Bader charge (e), and initial-state shift (eV; Mo 3d and S 2p) from its own site in the perfect crystal, or for one of the defect's own atoms from its reference", "rows": ["Cl1 0.000 0.000 0.000 -0.49 –", "Mo2 0.001 -1.853 1.628 +1.24 +0.63", "Mo3 1.606 0.928 1.628 +1.25 +0.63", "Mo4 -1.605 0.929 1.628 +1.25 +0.63", "S5 0.001 0.001 3.149 -0.62 +0.47", "S6 -3.184 0.003 0.083 -0.61 +0.42", "S7 3.185 0.004 0.082 -0.61 +0.42", "S8 1.595 2.758 0.082 -0.61 +0.42", "S9 1.592 -2.759 0.083 -0.61 +0.42", "S10 -1.594 2.759 0.083 -0.61 +0.42", "S11 -1.591 -2.760 0.084 -0.61 +0.42", "S12 -1.584 0.914 -2.972 -0.63 +0.17", "S13 0.001 -1.831 -2.972 -0.63 +0.18", "S14 1.586 0.914 -2.973 -0.63 +0.17", "Mo15 -3.158 -1.821 1.644 +1.25 +0.39", "Mo16 0.000 3.647 1.643 +1.24 +0.39", "S17 1.570 -2.746 3.195 -0.60 +0.45", "S18 -1.568 -2.747 3.195 -0.60 +0.45", "S19 -3.163 0.018 3.195 -0.60 +0.45", "S20 3.164 0.018 3.195 -0.59 +0.45"]}, "primitive_cell_Å": ["3.1690 0.0000 0.0000", "-1.5845 2.7444 0.0000", "0.0000 0.0000 12.3240"], "supercell_matrix": [[4, 0, 0], [0, -1, -1], [3, 5, 0]], "nearest_image_Å": 12.7}, "run_times": ["r²SCAN relaxation in VASP, with core levels and a triplet's single point (120 atoms): 706 s on 16 vCPUs (AMD EPYC).", "r²SCAN relaxation of the perfect cell in VASP, with core levels (120 atoms): 196 s on 16 vCPUs (AMD EPYC).", "r²SCAN single point in VASP, and its Bader charges in critic2, 2 runs (120 atoms): 137 to 215 s each on 16 vCPUs (AMD EPYC).", "r²SCAN single points without a core hole and with each, in VASP, from a semilocal warm-up, 3 runs (120 atoms): 333 to 600 s each on 16 vCPUs (AMD EPYC, Intel Xeon).", "HSE06 single point without a core hole, in VASP, from a semilocal warm-up, 2 runs (120 atoms): 681 to 1,398 s each on 16 vCPUs (AMD EPYC).", "HSE06 single point with a core hole, in VASP, from a semilocal warm-up, 4 runs (120 atoms): 765 to 1,079 s each on 16 vCPUs (AMD EPYC).", "PBEsol single points without a core hole and with each, in VASP, from a semilocal warm-up, 3 runs (120 atoms): 154 to 253 s each on 16 vCPUs (AMD EPYC, Intel Xeon).", "PBEsol single point without a core hole, in VASP, from a semilocal warm-up (120 atoms): 152 s on 16 vCPUs (AMD EPYC)."]}